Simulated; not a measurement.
{"formula": "Zr2Mo4Ga3C3", "space_group": "C2/c", "property": "electric field gradients and quadrupole couplings", "method": {"name": "r²SCAN", "program": "dft", "known_error": "In our tests on 74 crystals, 83 quadrupole couplings of various elements lay typically 10% from the measured ones, and within 25% four times in five, though small ones can be far off."}, "notes": ["The gradients are for atoms at rest. Vzz is the tensor's principal value of largest size. A coupling is the size of eQVzz/h, for the isotope's tabulated quadrupole moment Q (Stone, IAEA, INDC(NDS)-0833, 2021). A site's number counts its element's sites in the structure's order."], "caution": "Some of these results are doubtful; see the notes after them.", "values": {"sites": {"Zr": {"Vzz_1e21_V_per_m2": -1.34, "asymmetry": 0.74, "isotope": "91Zr", "quadrupole_coupling_size_MHz": 5.68, "highest_NQR_line_MHz": 1.57}, "Mo1": {"Vzz_1e21_V_per_m2": -1.83, "asymmetry": 0.72, "isotope": "95Mo", "quadrupole_coupling_size_MHz": 0.975, "highest_NQR_line_MHz": 0.27}, "Mo2": {"Vzz_1e21_V_per_m2": -2.13, "asymmetry": 0.9, "isotope": "95Mo", "quadrupole_coupling_size_MHz": 1.13, "highest_NQR_line_MHz": 0.305}, "Ga1": {"Vzz_1e21_V_per_m2": -12.1, "asymmetry": 0.31, "Vzz_axis": "at 88° to its shortest bond (to Ga)", "isotope": "69Ga", "quadrupole_coupling_size_MHz": 50.0, "highest_NQR_line_MHz": 25.4}, "Ga2": {"Vzz_1e21_V_per_m2": -12.0, "asymmetry": 0.26, "Vzz_axis": "at 89° to its shortest bond (to Ga)", "isotope": "69Ga", "quadrupole_coupling_size_MHz": 49.6, "highest_NQR_line_MHz": 25.1}, "C1": {"Vzz_1e21_V_per_m2": 0.83, "asymmetry": 0.57}, "C2": {"Vzz_1e21_V_per_m2": -0.64, "asymmetry": 0.83}}}, "structure": {"cell": {"a": 9.376, "b": 5.434, "c": 13.683, "beta": 103.81}, "sites": [["Zr", "8f", 0.0442, 0.0822, 0.8896], ["Mo", "8f", 0.1106, 0.4136, 0.0794], ["Mo", "8f", 0.224, 0.4192, 0.4206], ["Ga", "4e", 0, 0.4574, 0.25], ["Ga", "8f", 0.228, 0.1415, 0.2498], ["C", "4c", 0.25, 0.25, 0], ["C", "8f", 0.0823, 0.2456, 0.5001]], "relaxed_in": "r²SCAN", "starting_structure": "a calculated one from the Open Quantum Materials Database"}, "ground_state": {"method": "r²SCAN", "program": "dft", "energy_above_hull_meV_per_atom": 0, "magnetic_order": "none"}, "notes_on_the_results": {"notes": ["By Löwdin's projections, Ga1's p orbital along the axis of Vzz holds 0.99 electrons, and the two across it 0.70 each on average; Ga2's p orbital along the axis of Vzz holds 0.99 electrons, and the two across it 0.71 each on average. These counts move charge from anions to cations, so they compare only between sites with like neighbours, and to about 0.03 electron. In our tests such counts followed large changes of a gradient, but not always those of about 10%.", "At Zr, Mo1, Mo2, C1 and C2, a coarser mesh of k-points may change the gradient by up to a quarter, or by 0.04 × 10²¹ V/m² where it is small.", "Where the asymmetry is near 1, Vzz's sign and axis say little."]}, "run_times": {"this_property": ["r²SCAN single point with electric field gradients, 2 runs (24 atoms): 20 s (300 k-points) and 44 s (576 k-points) on 16 vCPUs (AMD EPYC).", "r²SCAN single point (24 atoms, 300 k-points): 36 s on 16 vCPUs (AMD EPYC).", "Together these used 27 vCPU-minutes."]}}